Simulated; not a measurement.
{"title": "H(g) + CH₃* → CH₂* + H₂(g), at a surface C atom on otherwise H-covered diamond(111)", "sort": "abstraction by a radical", "process": "epitaxy on diamond from the vapour, or its doping, pretreatment or contamination", "equation": "H(g) + CH₃* → CH₂* + H₂(g)", "surface": "H-covered diamond(111): unreconstructed. Each dangling bond bears H, except at the reacting site. The site is two neighbouring top atoms (C and C), of which the first bears CH₃ and the second H. The step takes place at the first of those two atoms. In the equation, * marks a group on the surface.", "molecules": ["atomic hydrogen"], "series": [{"series": "abstraction by a radical, as the face changes (reaction: H(g) + CH₃* → CH₂* + H₂(g); crystal: diamond; cover of the other sites: H; other atom's group: H; at a surface C atom)", "what_changes": "the face", "here": "(111)"}, {"series": "abstraction by a radical, as the reaction changes (crystal: diamond; face: (111); cover of the other sites: H; other atom's group: H; at a surface C atom)", "what_changes": "the reaction", "here": "H(g) + CH₃* → CH₂* + H₂(g)"}], "method": {"slab": "The slab has 6 atomic layers, and was built at the bulk's r²SCAN+rVV10 lattice constants. Its lowest two layers are held, as is the underside's ending of H. The top's reconstruction and cover were chosen, and weren't tested against others. For this record DFT relaxed all but the 48 held atoms of the slab's 131 (C₉₇H₃₄), in a periodic cell of 10.06 by 10.06 Å at 120° (0.88 nm²) that is 22.5 Å high.", "dft": "Plane-wave PAW DFT in our DFT code, with a cutoff of 510 eV (around which the plane waves fade out), a 2×2 mesh of k-points shifted from Γ by 0.5 and 0.5 of a step, Gaussian smearing of 0.02 eV and a dipole correction. Each gas is one molecule in a box, at the same cutoff. Structures were converged on r²SCAN+rVV10's own forces, to 0.03 eV/Å unless a doubt says otherwise, by our optimiser, in which a learned potential only chooses the next point. Each energy is then a single point with a search for lower electronic states, magnetic ones included. The values in HSE06-D3(BJ), rev-vdW-DF2 and RPBE are such single points on r²SCAN+rVV10's structures, and not those methods' own minima or saddles. RPBE has no dispersion term, so can put a state that dispersion binds, as it does a large adsorbed molecule, far too high.", "search": "Paths were searched with the potential PET-MAD (PET-MAD-S 1.6, learned from r²SCAN without spin), with D3(BJ) added. From 3 choices of reacting atoms it relaxed 80 poses with the bonds half made, tried to climb from 4 of them to saddles, and drove the bonds from 26 other starts, and found 3 paths, repeats included. One of the lowest paths was then tried in DFT. Each saddle has a negative curvature in DFT, and was followed down on both sides. A lower path, or another reaction altogether, may exist. Any barrier between the gas and the path's start wasn't searched for in DFT.", "clusters": "A value “on a cluster” is the slab's in HSE06-D3(BJ), plus the named method's less HSE06-D3(BJ)'s on C2H7, which is cut from each structure around the reacting atoms, with H on its 3 cut bonds. A gas is its own cluster. Those runs are our DFT code's, all-electron and scalar-relativistic, with the functionals in x2c-TZVPPall with added diffuse functions, and with no counterpoise correction. CCSD(T) is on restricted Hartree–Fock orbitals, with a frozen core and frozen natural orbitals, in x2c-TZVPPall, and MP2 adds the step to x2c-QZVPPall with diffuse functions, without extrapolating. Whatever the cluster leaves out, such as most of a molecule's binding by dispersion, stays the hybrid's. As a test of the cut, the change from r²SCAN+rVV10 to HSE06-D3(BJ) in the barrier differs by 0.09 eV between cluster and slab, or 27% of that value.", "zero_point_terms": "They are harmonic, from the vibrations of 6 atoms at and around the reacting bonds, with all the others held. Each is for r²SCAN+rVV10's own states, and needn't suit a method whose value is between others."}, "known_errors": ["This sort of step missed our check against measurements. Against 3 measured activation energies for an H atom to take hydrogen from silicon or diamond, with zero-point terms added and the lowest of our mechanisms for each, r²SCAN+rVV10 was off by 0.15 eV on average (131% of their mean size), and too low in each. Most of that error is diamond's, as silicon has almost no barrier.", "In 94 random steps of this kind, a second search with two to four times the tries found a path more than 0.1 eV lower, or one with no barrier, in 6, where barriers averaged 1.0 eV. Six slower ones hadn't ended, and neither search can find a mechanism that wasn't among its routes.", "On our structures, mostly of non-metals, VASP's single points repeated 133 of r²SCAN+rVV10's barriers to 0.008 eV on average (1% of their mean size), and 159 reaction energies to 0.012 eV (1%). A finer k-mesh moved such values by under 0.01 eV on average (under 1%), and by 0.17 eV at most.", "Energies are electronic ones, extrapolated to no smearing, with no zero-point, thermal or entropy terms and no spin–orbit coupling. They hold for this slab and coverage, and the slab's size wasn't varied for this case."], "reacting_bonds": {"site_and_mechanism": "the radical bonds to the H atom", "bonds_to_form": ["H132–H130"], "bonds_to_break": ["C128–H130"]}, "outcome": "One saddle was found on the path.", "values": [{"quantity": "barrier", "definition": "The energy of the saddle less that of intermediate 1.", "eV": {"r²SCAN+rVV10": 0.32, "CCSD(T) on a cluster": 0.56, "HSE06-D3(BJ)": 0.4, "rev-vdW-DF2": 0.27, "RPBE": 0.26, "ωB97M-V on a cluster": 0.51}, "agreement": "The slab's 3 methods with dispersion span 0.13 eV, or 41% of r²SCAN+rVV10's value.", "zero_point_term_to_add_eV": {"r²SCAN+rVV10": -0.08}}, {"quantity": "saddle's energy from the gas", "definition": "The energy of the saddle less that of the reactants apart. It's negative where the saddle lies below the gas's level.", "eV": {"r²SCAN+rVV10": 0.21, "CCSD(T) on a cluster": 0.53, "HSE06-D3(BJ)": 0.37, "rev-vdW-DF2": 0.14, "RPBE": 0.34, "ωB97M-V on a cluster": 0.51}, "agreement": "The slab's 3 methods with dispersion agree on the sign, and span 0.23 eV, or 110% of r²SCAN+rVV10's value. RPBE, without dispersion, has the same sign as r²SCAN+rVV10.", "zero_point_term_to_add_eV": {"r²SCAN+rVV10": -0.05}}, {"quantity": "reverse barrier", "definition": "The energy of the saddle less that of the path's end.", "eV": {"r²SCAN+rVV10": 0.59, "CCSD(T) on a cluster": 0.77, "HSE06-D3(BJ)": 0.56, "rev-vdW-DF2": 0.53, "RPBE": 0.67, "ωB97M-V on a cluster": 0.71}, "agreement": "The slab's 3 methods with dispersion span 0.06 eV, or 10% of r²SCAN+rVV10's value.", "zero_point_term_to_add_eV": {"r²SCAN+rVV10": 0.03}}, {"quantity": "largest rise", "definition": "Each method's own largest rise from one state to a later one, between the reactants and the products, among the states that it calculated. In r²SCAN+rVV10 it's from intermediate 1 to the saddle.", "eV": {"r²SCAN+rVV10": 0.32, "CCSD(T) on a cluster": 0.56, "HSE06-D3(BJ)": 0.4, "rev-vdW-DF2": 0.27, "RPBE": 0.34, "ωB97M-V on a cluster": 0.51}, "agreement": "The slab's 3 methods with dispersion span 0.13 eV, or 41% of r²SCAN+rVV10's value.", "zero_point_term_to_add_eV": {"r²SCAN+rVV10": -0.08}}, {"quantity": "adsorption energy", "definition": "The energy of intermediate 1 less that of the reactants apart. It's negative where the gas binds, before it reacts. Only places near the reacting sites were searched.", "eV": {"r²SCAN+rVV10": -0.12, "CCSD(T) on a cluster": -0.02, "HSE06-D3(BJ)": -0.03, "rev-vdW-DF2": -0.13, "RPBE": 0.07, "ωB97M-V on a cluster": 0.0}, "agreement": "The slab's 3 methods with dispersion agree on the sign, and span 0.10 eV, or 83% of r²SCAN+rVV10's value. RPBE, without dispersion, has the opposite sign to r²SCAN+rVV10.", "zero_point_term_to_add_eV": {"r²SCAN+rVV10": 0.03}}, {"quantity": "reaction energy", "definition": "The energy of the products apart less that of the reactants apart. It's negative where the step releases energy. The surface after was relaxed from this path's end, and may not be in its lowest form.", "eV": {"r²SCAN+rVV10": -0.34, "CCSD(T) on a cluster": -0.18, "HSE06-D3(BJ)": -0.13, "rev-vdW-DF2": -0.34, "RPBE": -0.36, "ωB97M-V on a cluster": -0.15}, "agreement": "The slab's 3 methods with dispersion agree on the sign, and span 0.21 eV, or 62% of r²SCAN+rVV10's value. RPBE, without dispersion, has the same sign as r²SCAN+rVV10.", "zero_point_term_to_add_eV": {"r²SCAN+rVV10": -0.13}}, {"quantity": "reaction energy before anything leaves", "definition": "The energy of the path's end less that of the reactants apart.", "eV": {"r²SCAN+rVV10": -0.38, "CCSD(T) on a cluster": -0.24, "HSE06-D3(BJ)": -0.19, "rev-vdW-DF2": -0.39, "RPBE": -0.34, "ωB97M-V on a cluster": -0.2}, "agreement": "The slab's 3 methods with dispersion agree on the sign, and span 0.20 eV, or 53% of r²SCAN+rVV10's value. RPBE, without dispersion, has the same sign as r²SCAN+rVV10.", "zero_point_term_to_add_eV": {"r²SCAN+rVV10": -0.08}}, {"quantity": "desorption energy of what leaves", "definition": "The energy of the products apart less that of the path's end. It includes the surface's relaxation afterwards, and no barrier to it was searched for.", "eV": {"r²SCAN+rVV10": 0.05, "CCSD(T) on a cluster": 0.05, "HSE06-D3(BJ)": 0.06, "rev-vdW-DF2": 0.05, "RPBE": -0.02, "ωB97M-V on a cluster": 0.05}, "agreement": "The slab's 3 methods with dispersion agree on the sign, and span 0.01 eV.", "zero_point_term_to_add_eV": {"r²SCAN+rVV10": -0.05}}], "rate_constants": {"about": "log₁₀ of rates in s⁻¹ over one saddle at one site, by harmonic transition-state theory. Each takes its method's energies, and r²SCAN+rVV10's quantum vibrations of the atoms that the zero-point terms cover, with those under 50 cm⁻¹ raised to that. The spread is that of the methods with dispersion. It isn't the whole error, since tunnelling, other paths, anharmonic motion and the other atoms' entropy are left out. None is given where a barrier is too low for the theory, or from a molecule that the method binds by under 3kT. They haven't been checked against measurements, and aren't rates of growth or etching.", "tables": [{"of": "From the gas over the saddle. It's for a free site and an ideal gas at 1 Torr, and holds while adsorbed molecules mostly desorb again. None is given where they would mostly fill the site.", "rates": [{"celsius": 700, "log10_per_second": {"r²SCAN+rVV10": 4.4, "CCSD(T) on a cluster": 2.7, "HSE06-D3(BJ)": 3.5, "rev-vdW-DF2": 4.7, "RPBE": 3.7, "ωB97M-V on a cluster": 2.8}, "spread_in_decades": 2.0}, {"celsius": 900, "log10_per_second": {"r²SCAN+rVV10": 4.5, "CCSD(T) on a cluster": 3.1, "HSE06-D3(BJ)": 3.8, "rev-vdW-DF2": 4.8, "RPBE": 4.0, "ωB97M-V on a cluster": 3.2}, "spread_in_decades": 1.7}, {"celsius": 1100, "log10_per_second": {"r²SCAN+rVV10": 4.6, "CCSD(T) on a cluster": 3.4, "HSE06-D3(BJ)": 4.0, "rev-vdW-DF2": 4.9, "RPBE": 4.2, "ωB97M-V on a cluster": 3.5}, "spread_in_decades": 1.5}]}]}, "notes": ["Where two minima follow each other on the path, the saddle between them wasn't located. They can differ in conformation or in bonding.", "In the potential, 3 of the 3 paths that were found reached the product with no saddle."], "states": {"about": "All of these are r²SCAN+rVV10's, unless a key names another method. An atom's number is its place in the cell, and a bonded neighbour is any atom within about 1.3 times the sum of the covalent radii, which at a saddle can be a mere contact. Energies count from the surface before the step, with any arriving gas far away. An imaginary wavenumber is from DFT's curvature along a direction that the optimiser's model gave, so its size is a lower limit. Stiff vibrations are the harmonic ones above 1300 cm⁻¹, of the atoms around the reacting bonds alone. Atoms' moments are Hirshfeld's. A slab's gap and edges are those of the whole thin slab at its k-points, surface states and underside included, so they aren't the material's own. Those points omit Γ, so they can overstate even the slab's gap, and serve only to compare states. Where a molecule has no bound empty level, its LUMO is a state of its box. The dipole is the whole cell's, and is positive where its positive end is on top.", "in_order": [{"state": "the surface before the step", "is": "a minimum", "lengths_Å": {"C128–H130": 1.09}, "stiff_vibrations_per_cm": [1400, 1502, 1505, 3075, 3137, 3138], "bonded_neighbours_Å": {"C128": "H130 1.09, H131 1.09, H129 1.09, C6 1.54", "H130": "C128 1.09"}, "bader_charges_e": {"C128": 0.02, "H130": -0.02}, "gap_eV": {"r²SCAN+rVV10": 3.35, "HSE06-D3(BJ)": 3.77}, "band_edges_from_the_vacuum_eV": {"r²SCAN+rVV10": {"highest_filled": -3.92, "lowest_empty": -0.56}, "HSE06-D3(BJ)": {"highest_filled": -4.36, "lowest_empty": -0.59}}, "dipole_e_Å": -0.03}, {"state": "the arriving gas", "is": "an atom of H", "bonded_neighbours_Å": {"H132": "none"}, "bader_charges_e": {"H132": 0.0}, "moments_muB": {"molecule": 1.0, "H132": 1.0}}, {"state": "the path's start", "is": "a minimum", "energy_eV": -0.03, "lengths_Å": {"H132–H130": 2.4, "C128–H130": 1.09}}, {"state": "intermediate 1", "is": "a minimum", "energy_eV": -0.12, "lengths_Å": {"H132–H130": 2.57, "C128–H130": 1.09}, "stiff_vibrations_per_cm": [1401, 1503, 1506, 3078, 3135, 3138], "bonded_neighbours_Å": {"C128": "H129 1.09, H131 1.09, H130 1.09, C6 1.54", "H130": "C128 1.09", "H132": "none"}, "bader_charges_e": {"C128": 0.02, "H130": -0.01, "H132": -0.04}, "moments_muB": {"cell": 1.0, "H132": 0.8}, "gap_eV": {"r²SCAN+rVV10": 0.9, "HSE06-D3(BJ)": 2.22}, "dipole_e_Å": -0.11}, {"state": "the saddle", "is": "a saddle", "energy_eV": 0.21, "lengths_Å": {"H132–H130": 0.92, "C128–H130": 1.37}, "angles_deg": {"C128–H130–H132": 170}, "imaginary_wavenumber_per_cm": 1237, "stiff_vibrations_per_cm": [1452, 1712, 3119, 3189], "bonded_neighbours_Å": {"C128": "H129 1.08, H131 1.08, H130 1.37, C6 1.52", "H130": "H132 0.92, C128 1.37", "H132": "H130 0.92"}, "bader_charges_e": {"C128": -0.08, "H130": 0.08, "H132": -0.1}, "moments_muB": {"cell": 1.0, "C128": 0.39, "H132": 0.36}, "gap_eV": {"r²SCAN+rVV10": 1.35, "HSE06-D3(BJ)": 2.12}, "dipole_e_Å": -0.13}, {"state": "the path's end", "is": "a minimum", "energy_eV": -0.38, "lengths_Å": {"H132–H130": 0.74, "C128–H130": 3.03}, "stiff_vibrations_per_cm": [1461, 3158, 3248, 4387], "bonded_neighbours_Å": {"C128": "H131 1.08, H129 1.08, C6 1.50", "H130": "H132 0.74", "H132": "H130 0.74"}, "bader_charges_e": {"C128": -0.1, "H130": 0.0, "H132": -0.01}, "moments_muB": {"cell": 1.0, "C128": 0.68}, "gap_eV": {"r²SCAN+rVV10": 2.03, "HSE06-D3(BJ)": 2.79}, "dipole_e_Å": -0.06}, {"state": "the surface after the step", "is": "a minimum", "stiff_vibrations_per_cm": [1462, 3160, 3250], "bonded_neighbours_Å": {"C128": "H129 1.08, H131 1.08, C6 1.50"}, "bader_charges_e": {"C128": -0.1}, "moments_muB": {"cell": 1.0, "C128": 0.68}, "gap_eV": {"r²SCAN+rVV10": 2.09, "HSE06-D3(BJ)": 2.83}, "band_edges_from_the_vacuum_eV": {"r²SCAN+rVV10": {"highest_filled": -3.95, "lowest_empty": -1.87}, "HSE06-D3(BJ)": {"highest_filled": -4.39, "lowest_empty": -1.56}}, "dipole_e_Å": -0.06}, {"state": "the leaving gas", "is": "a molecule of H₂", "lengths_Å": {"H132–H130": 0.74}, "stiff_vibrations_per_cm": [4427], "bonded_neighbours_Å": {"H130": "H132 0.74", "H132": "H130 0.74"}, "bader_charges_e": {"H130": 0.0, "H132": 0.0}, "homo_lumo_gap_eV": {"r²SCAN+rVV10": 10.91, "HSE06-D3(BJ)": 11.48}}]}, "structures": {"about": "Positions in Å of the reacting groups and the atoms that hold them, with the vacuum along +z. The slab is periodic in its plane, so two bonded atoms may be printed a cell apart. The minima and saddles are r²SCAN+rVV10's.", "the path's start": "C6 2.52 2.90 11.75; C128 2.51 2.90 13.30; H129 2.57 3.91 13.71; H130 1.61 2.45 13.70; H131 3.35 2.35 13.71; H132 1.99 2.17 16.06", "the saddle": "C6 2.51 2.90 11.76; C128 2.55 2.92 13.28; H129 2.43 3.90 13.74; H130 1.53 2.32 13.97; H131 3.36 2.37 13.74; H132 0.92 1.95 14.55", "the path's end": "C6 2.51 2.90 11.75; C128 2.50 2.90 13.24; H129 2.03 3.69 13.81; H130 0.38 1.65 15.02; H131 2.97 2.11 13.81; H132 -0.06 1.40 15.56"}, "run_times": ["relaxations with the learned potential PET-MAD and D3(BJ) (131 atoms): 36 s on 8 vCPUs (AMD EPYC).", "search for the step's paths with the learned potential PET-MAD and D3(BJ) (132 atoms): 4,719 s on 16 vCPUs (AMD EPYC).", "r²SCAN+rVV10 relaxation in our DFT code, with the learned potential PET-MAD choosing the steps, 2 runs (130 to 131 atoms): 47 to 120 s each on 16 vCPUs (Intel Xeon, Intel Xeon 6975P-C).", "r²SCAN+rVV10 single point in our DFT code, with a search for lower electronic states, 6 runs (130 to 132 atoms): 49 to 309 s each on 16 vCPUs (AMD EPYC, Intel Xeon).", "r²SCAN+rVV10 relaxation of a molecule in our DFT code, with the learned potential PET-MAD choosing the steps, 2 runs (1 to 2 atoms): 16 to 35 s each on 8 vCPUs (AMD EPYC, Intel Xeon).", "r²SCAN+rVV10 single point of a molecule in our DFT code, with a search for lower electronic states, 2 runs (1 to 2 atoms): 34 to 49 s each on 8 vCPUs (AMD EPYC, Intel Xeon).", "r²SCAN+rVV10 search for saddles and their ends in our DFT code, with the learned potential PET-MAD choosing the steps (132 atoms): 1,047 s on 16 vCPUs (AMD EPYC).", "rev-vdW-DF2 single point of a molecule in our DFT code, with a search for lower electronic states, 2 runs (1 to 2 atoms): 10 to 28 s each on 8 vCPUs (AMD EPYC, Intel Xeon).", "RPBE single point of a molecule in our DFT code, with a search for lower electronic states, 2 runs (1 to 2 atoms): 7 to 18 s each on 8 vCPUs (AMD EPYC, Intel Xeon).", "HSE06-D3(BJ) single point of a molecule in our DFT code, with a search for lower electronic states, 2 runs (1 to 2 atoms): 8 to 17 s each on 8 vCPUs (AMD EPYC, Intel Xeon).", "rev-vdW-DF2 single point in our DFT code, with a search for lower electronic states (131 atoms): 56 s on 16 vCPUs (Intel Xeon).", "RPBE single point in our DFT code, with a search for lower electronic states (131 atoms): 63 s on 16 vCPUs (AMD EPYC 9755).", "HSE06-D3(BJ) single point in our DFT code, with a search for lower electronic states (131 atoms): 315 s on 16 vCPUs (Intel Xeon).", "rev-vdW-DF2 single points on 4 structures in our DFT code, with a search for lower electronic states (132 atoms): 213 s on 16 vCPUs (AMD EPYC).", "RPBE single points on 4 structures in our DFT code, with a search for lower electronic states (132 atoms): 445 s on 16 vCPUs (Intel Xeon).", "HSE06-D3(BJ) single points on 4 structures in our DFT code, with a search for lower electronic states (132 atoms): 2,776 s on 16 vCPUs (Intel Xeon).", "r²SCAN+rVV10 force constants by finite differences in our DFT code, 5 runs (130 to 132 atoms): 314 to 1,015 s each on 16 vCPUs (AMD EPYC, Intel Xeon).", "r²SCAN+rVV10 force constants by finite differences in our DFT code, 2 runs (1 to 2 atoms): 24 to 50 s each on 8 vCPUs (AMD EPYC, Intel Xeon).", "single points of a molecule or a capped cluster in HSE06-D3(BJ), ωB97M-V, r²SCAN+rVV10, in a triple-zeta basis, in our DFT code, 7 runs (1 to 9 atoms): 3 to 4 s each on 8 vCPUs (AMD EPYC).", "CCSD(T) of a molecule or a capped cluster in a triple-zeta basis, with MP2 in a quadruple-zeta one, in our DFT code, 7 runs (1 to 9 atoms): 2 to 35 s each on 8 vCPUs (AMD EPYC, Intel Xeon)."]}